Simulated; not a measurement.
{"property": "formation energy and charge levels of a defect in a 2D semiconductor or insulator", "host": "monolayer SnS₂ (1T)", "formula": "SnS2", "defect": "Sn on a site of S beside a vacancy on a site of S in the same plane of atoms", "symbol": "Sn_S–v_S", "series": ["Atoms on a site of S, beside a vacancy on a site of S in the same plane of atoms, in monolayer SnS₂, with what is put in changing", "Monolayers with Sn on the site of an anion beside a vacancy on the site of an anion in the same plane of atoms, with the host changing"], "method": "Plane-wave PAW DFT in our DFT code, on a free-standing monolayer that repeats only in its plane, with no symmetry and no vibrations. r²SCAN+rVV10 made 75 rough relaxations in a cell of 36 sites at one k-point, from different sites, remade bonds, random moves and net spins, and from the lowest neutral shapes among 120 relaxations in a learned potential. The search had no starts from the learned potential PET-MAD. In 3,051 other cases its starts gave a neutral form over 0.1 eV (4% of a typical gap) below the other first starts' in 1.0%, and such a form of another defect in 2.4%. That test covered only neutral states. r²SCAN+rVV10 relaxed the lowest few at each charge in the main cell of 108 sites at Γ, and HSE06, which has no dispersion here, relaxed the lowest few of those, and each charge's shape at the next. r²SCAN+rVV10 also tried HSE06's lowest. rev-vdW-DF2 relaxed only r²SCAN+rVV10's lowest, or failing that HSE06's. Each of these three functionals has its own lattice, which is held. Forces were brought under 0.025 eV/Å. The charges from −2 to +2 were tried. The screened hybrid is a single point on HSE06's structure. It is r²SCAN with a share of exact exchange that follows the sheet's calculated screening, from 13% at short range to 100% at long range. Spin–orbit coupling is only in the values that name it, which are single points with any moment along the normal. Each listed charge's lowest state in the main cell was tested by our DFT code's search for lower electronic states. A charged cell is corrected to a lone defect by our own form of the dielectric-slab correction (after Komsa and others, Phys. Rev. X 4, 031044), with r²SCAN+rVV10's static polarisabilities and the far atoms' potentials.", "lab_check_and_known_error": "This kind missed its lab check for levels, sites and ionisation energies, and passed it for the type of doping. The levels were measured by tunnelling in Mo and W dichalcogenides on substrates, while these sheets are free, and are themselves uncertain by 0.1 to 0.35 eV. With spin–orbit shifts added, HSE06's one-electron levels missed 21 measured depths by 0.30 eV on average (14% of the gap, against a mark of 10%), mostly by being shallower, and ordered 87% of clearly different pairs rightly. Its charge transition levels missed 12 by 0.29 eV (15%), the screened hybrid's by 0.27 (14%), and both ordered only 55% rightly. HSE06 had the measured type of doping in 24 of 26 cases, and the site, shape or spin in 10 of 14, some of them measured on thicker crystals, and two hosts' ionisation energies missed by 3% on average. Before doubtful measurements were set aside those were 25 of 29, 10 of 15 and, for three hosts, 6%. No formation energy was checked against a measurement. In r²SCAN+rVV10, and mostly in Mo and W dichalcogenides, a cell about twice as large moved formation energies and levels by 0.02 eV on average (under 1% of the mean energy or gap), though a shallow carrier's can move by 0.2. In that functional VASP repeated 49 formation energies to 0.02 eV on average (0.7% of their mean size), and 99 levels to under 0.01 eV (0.3% of the gap). In 59 cases from across this kind, a search with three times the starts found an HSE06 state that was over 0.1 eV lower (4% of a typical gap) at 10 of 195 charges, by up to 0.85 eV, though at none in a Mo or W dichalcogenide.", "definitions": "A defect counts as named while its guests stay near their sites and no other atom leaves its own by most of a bond. Other defects of the same atoms, such as swaps, weren't searched in full. Charge transition levels are thermodynamic, between the lowest shapes and spins found at each charge, and include the weakly screened energy of charging a sheet in vacuum. Of the band gaps, only the screened hybrid's and G₀W₀'s have that energy too, so a level just beyond another method's edge (a negative depth) can be inside a free sheet's gap. The screened hybrid's depths can be a few tenths of an eV too large, as its gap is mostly wider than G₀W₀'s and lacks spin–orbit coupling. A substrate or a dielectric would narrow the gap, and make donors and acceptors shallower. A carrier spreads over the cell if its mean weight on the outer half of the atoms is over 60% of that on all. A charge that is only such a carrier isn't counted, and a method that doesn't hold a charge has no value for its levels. A defect that is positive at mid-gap acts as a donor, and one that is negative as an acceptor, while a neutral one may still be a deep trap. There two charges are given where a level lies within 0.1 eV, and a neutral defect's spread carrier counts as given up. The screening length is 2π times the in-plane polarisability. One-electron levels are Kohn–Sham eigenvalues above that method's valence band, aligned by the far atoms with no charge correction. They're among the ten bands on either side of the last filled one, less those that spread over the cell. Without spin or spin–orbit coupling each holds two electrons. HSE06's solid reservoirs have r²SCAN+rVV10's cells, which are scaled to its own minimum unless they hold layers, chains or molecules. In a limit that is rich in one of the host's elements, the monolayer sets the other's, and no further compound is considered. A method in which the monolayer is unstable against its elements has no such limits. Heights count from the bent sheet, and nearest atoms are in Å from the defect's middle, with z along the normal. Moments are Hirshfeld's. A small v is a vacancy.", "notes": ["The charge +3 wasn't tried, and may be stable too.", "In HSE06 the charge -1 is stable over less than 0.15 eV, which is within the method's error."], "host_values": {"lattice_constants_Å": {"HSE06": [3.66], "r²SCAN+rVV10": [3.655], "rev-vdW-DF2": [3.683]}, "bonds_in_HSE06_Å": {"Sn–S": [2.56]}, "band_gap_eV": {"HSE06": 2.52, "screened hybrid": 3.58, "r²SCAN+rVV10": 1.95, "rev-vdW-DF2": 1.48, "r²SCAN+rVV10 with spin–orbit coupling": 1.96, "G₀W₀ from r²SCAN, on HSE06's structure": 3.38}, "valence_band_from_the_vacuum_eV": {"HSE06": -7.44, "screened hybrid": -8.03, "r²SCAN+rVV10": -7.11, "rev-vdW-DF2": -6.95, "r²SCAN+rVV10 with spin–orbit coupling": -7.11}, "static_screening_length_in_r²SCAN+rVV10_Å": 46.2, "carriers_trapped_by_the_perfect_sheet": {"about": "In the same cells and methods, the sheet with no defect was searched for a pair of holes or of electrons that traps itself, from joined atoms and broken bonds, and in HSE06 for a single carrier, from a few distortions. A positive depth means that they are lower trapped than in the band, and a negative one that the state is metastable. No barrier to trapping was calculated, and none of this was checked against a measurement.", "states": [{"carriers": "two holes", "structure_in_HSE06": "Of the host's atoms, these have drawn together: S–S from 3.66 to 2.11 Å. Of the host's atoms, these have drawn apart: S–Sn from 2.56 to 3.73 Å and S–Sn from 2.56 to 3.74 Å. The sheet bends by 0.2 Å across the cell.", "transition": "(+2/0)", "above_the_valence_band_eV": {"HSE06": 0.08, "screened hybrid": 0.51, "r²SCAN+rVV10": -0.37}}]}, "formation_energy_eV_per_formula_unit": {"HSE06": -1.36, "r²SCAN+rVV10": -1.38, "rev-vdW-DF2": -1.11}}, "formation_energy_when_neutral_eV": {"from α-Sn and α-S": {"HSE06": 3.25, "r²SCAN+rVV10": 3.63, "rev-vdW-DF2": 2.42}, "Sn-rich": {"HSE06": 1.89, "r²SCAN+rVV10": 2.25, "rev-vdW-DF2": 1.31}, "S-rich": {"HSE06": 4.61, "r²SCAN+rVV10": 5.01, "rev-vdW-DF2": 3.53}}, "energy_to_part_it_into_its_two_neutral_defects_eV": {"HSE06": 0.56, "r²SCAN+rVV10": 0.58, "rev-vdW-DF2": 0.46}, "charge_with_the_Fermi_level_at_mid_gap": {"HSE06": "+2 or +1", "screened hybrid": "+2 or +1", "r²SCAN+rVV10": "+1", "rev-vdW-DF2": "+1"}, "charges_stable_within_the_gap": {"HSE06": [2, 1, 0, -1], "screened hybrid": [2, 1, 0, -1, -2]}, "charge_transition_levels": [{"transition": "(+2/+1)", "caution": "Some of these results are doubtful; see the notes after them.", "from_the_vacuum_eV": {"HSE06": -6.21, "screened hybrid": -6.32, "r²SCAN+rVV10": -6.32, "rev-vdW-DF2": -6.49, "r²SCAN+rVV10 with spin–orbit coupling": -6.31}, "above_the_valence_band_eV": {"HSE06": 1.23, "screened hybrid": 1.71, "r²SCAN+rVV10": 0.8, "rev-vdW-DF2": 0.45, "r²SCAN+rVV10 with spin–orbit coupling": 0.8}, "below_the_conduction_band_eV": {"HSE06": 1.29, "screened hybrid": 1.88, "r²SCAN+rVV10": 1.16, "rev-vdW-DF2": 1.03, "r²SCAN+rVV10 with spin–orbit coupling": 1.16}, "notes_on_the_results": {"caution": ["At the charge +2 the same atoms were 0.3 eV lower as another defect, in r²SCAN+rVV10's rough search, though against the neutral state the counted one then gained most of that in the main cell."]}}, {"transition": "(+1/0)", "from_the_vacuum_eV": {"HSE06": -5.95, "screened hybrid": -5.96, "r²SCAN+rVV10": -5.93, "rev-vdW-DF2": -6.09, "r²SCAN+rVV10 with spin–orbit coupling": -5.92}, "above_the_valence_band_eV": {"HSE06": 1.5, "screened hybrid": 2.07, "r²SCAN+rVV10": 1.19, "rev-vdW-DF2": 0.85, "r²SCAN+rVV10 with spin–orbit coupling": 1.19}, "below_the_conduction_band_eV": {"HSE06": 1.03, "screened hybrid": 1.52, "r²SCAN+rVV10": 0.77, "rev-vdW-DF2": 0.63, "r²SCAN+rVV10 with spin–orbit coupling": 0.77}}, {"transition": "(0/-1)", "from_the_vacuum_eV": {"HSE06": -4.98, "screened hybrid": -5.07, "r²SCAN+rVV10": -5.07, "rev-vdW-DF2": -5.21, "r²SCAN+rVV10 with spin–orbit coupling": -5.07}, "above_the_valence_band_eV": {"HSE06": 2.46, "screened hybrid": 2.95, "r²SCAN+rVV10": 2.05, "rev-vdW-DF2": 1.74, "r²SCAN+rVV10 with spin–orbit coupling": 2.05}, "below_the_conduction_band_eV": {"HSE06": 0.06, "screened hybrid": 0.63, "r²SCAN+rVV10": -0.09, "rev-vdW-DF2": -0.26, "r²SCAN+rVV10 with spin–orbit coupling": -0.09}}, {"transition": "(-1/-2)", "from_the_vacuum_eV": {"HSE06": -4.7, "screened hybrid": -4.71, "r²SCAN+rVV10": -4.64, "rev-vdW-DF2": -4.82, "r²SCAN+rVV10 with spin–orbit coupling": -4.64}, "above_the_valence_band_eV": {"HSE06": 2.74, "screened hybrid": 3.32, "r²SCAN+rVV10": 2.47, "rev-vdW-DF2": 2.12, "r²SCAN+rVV10 with spin–orbit coupling": 2.47}, "below_the_conduction_band_eV": {"HSE06": -0.22, "screened hybrid": 0.26, "r²SCAN+rVV10": -0.52, "rev-vdW-DF2": -0.64, "r²SCAN+rVV10 with spin–orbit coupling": -0.51}}], "agreement_of_the_methods": "HSE06, r²SCAN+rVV10 and rev-vdW-DF2 agree on the sign of the formation energy from the elements, and span 1.21 eV, or 33% of the largest. HSE06, screened hybrid, r²SCAN+rVV10 and rev-vdW-DF2 agree on its charge at mid-gap, though a level lies close to there. From the vacuum, the 4 functionals' (+2/+1) levels span 0.28 eV, or 11% of HSE06's gap. From the vacuum, the 4 functionals' (+1/0) levels span 0.16 eV, or 6% of HSE06's gap. From the vacuum, the 4 functionals' (0/-1) levels span 0.23 eV, or 9% of HSE06's gap. From the vacuum, the 4 functionals' (-1/-2) levels span 0.18 eV, or 7% of HSE06's gap.", "states": [{"charge": 2, "method": "HSE06", "net_spin_μB": 0, "structure": "One Sn lies 0.87 Å beyond the sheet's outer plane of atoms, with 2 S at 2.62 Å and 1 Sn at 2.88 Å. A site of S is empty, and around it Sn–Sn is 3.64, 3.75 and 4.03 Å, against 3.66 Å in the perfect sheet. A site of S is empty, and around it Sn–Sn is 3.88 (×2) and 4.10 Å, against 3.66 Å in the perfect sheet. The two sites are 3.66 Å apart, in one plane of atoms. Of the host's atoms, these have drawn apart: S–Sn from 2.56 to 3.14 Å, S–Sn from 2.56 to 3.23 Å and S–Sn from 2.56 to 3.35 Å. The sheet bends by 0.2 Å across the cell.", "Bader_charges_e": ["Sn +0.86"], "one_electron_levels_in_the_gap_eV": {"HSE06": ["0.21: filled, 67% on S, 33% on Sn", "0.42: filled, 56% on S, 44% on Sn"], "r²SCAN+rVV10 with spin–orbit coupling": ["0.18 (×2): filled", "0.31 (×2): filled"]}, "charge_correction_eV": 2.51, "nearest_atoms": ["Sn 1.63 -0.41 2.20", "Sn -1.71 -0.23 0.50", "S 1.84 2.08 1.43", "S 3.96 -1.47 1.59", "Sn 1.74 -0.36 -0.67", "Sn -3.79 2.96 -0.28", "Sn 0.11 -3.73 -0.33", "Sn 0.31 2.96 -0.47", "S -1.63 -2.21 -1.17", "S -3.45 0.70 -1.21", "S 1.83 -4.41 1.34", "S 0.08 4.85 1.22", "S -3.54 4.87 1.31", "S -1.62 -4.54 1.42", "S -5.35 1.89 1.44", "S -1.78 3.86 -1.57", "S -3.69 -1.45 1.69", "S 0.04 0.94 -1.84", "S 1.97 -2.60 -1.71"], "next_states_found": [{"higher_by_eV": {"HSE06": 0.51}, "net_spin_μB": 0, "structure": "One Sn lies 0.90 Å outwards and 1.29 Å sideways from a site of S, with 1 S at 2.60 Å and 2 Sn at 2.90 and 3.15 Å. From it, that site's other neighbours are 1 Sn at 4.45 Å. A site of S is empty, and around it Sn–Sn is 3.78, 4.00 and 4.12 Å, against 3.66 Å in the perfect sheet. The two sites are 3.66 Å apart, in one plane of atoms. Of the host's atoms, these have drawn apart: S–Sn from 2.56 to 3.27 Å. The sheet bends by 0.5 Å across the cell."}, {"higher_by_eV": {"HSE06": 0.75}, "net_spin_μB": 0, "structure": "One Sn lies 0.91 Å outwards and 0.74 Å sideways from a site of S, with 1 S at 2.74 Å and 2 Sn at 2.91 and 3.23 Å. From it, that site's other neighbours are 1 Sn at 3.68 Å. A site of S is empty, and around it Sn–Sn is 3.84, 3.93 and 4.10 Å, against 3.66 Å in the perfect sheet. The two sites are 3.66 Å apart, in one plane of atoms. Of the host's atoms, these have drawn apart: S–Sn from 2.56 to 3.48 Å. The sheet bends by 0.4 Å across the cell."}]}, {"charge": 1, "method": "HSE06", "net_spin_μB": 1, "structure": "One Sn lies 0.79 Å beyond the sheet's outer plane of atoms, with 2 S at 2.61 and 2.64 Å and 1 Sn at 2.86 Å. A site of S is empty, and around it Sn–Sn is 3.66, 3.77 and 4.05 Å, against 3.66 Å in the perfect sheet. A site of S is empty, and around it Sn–Sn is 3.58, 3.91 and 3.93 Å, against 3.66 Å in the perfect sheet. The two sites are 3.66 Å apart, in one plane of atoms. Of the host's atoms, these have drawn apart: S–Sn from 2.56 to 3.16 Å, S–Sn from 2.56 to 3.24 Å and S–Sn from 2.56 to 3.39 Å. The sheet bends by 0.3 Å across the cell.", "largest_moments_μB": ["Sn 0.31", "S 0.17", "S 0.14", "S 0.13", "S 0.10"], "Bader_charges_e": ["Sn +0.83"], "one_electron_levels_in_the_gap_eV": {"HSE06": ["0.30: up, filled, 63% on S, 37% on Sn", "0.41: up, filled, 57% on S, 43% on Sn", "1.40: up, filled, 62% on S, 38% on Sn", "0.33: down, filled, 62% on S, 38% on Sn", "0.43: down, filled, 58% on S, 42% on Sn", "2.37: down, empty, 63% on S, 37% on Sn"], "r²SCAN+rVV10 with spin–orbit coupling": ["0.27 (×2): filled", "0.33 (×2): filled", "1.26: filled", "1.80: empty"]}, "charge_correction_eV": 0.66, "nearest_atoms": ["Sn 1.58 -0.42 2.05", "Sn -1.74 -0.21 0.35", "Sn -3.59 2.86 0.10", "S 1.82 2.08 1.35", "S 3.94 -1.45 1.50", "Sn 1.73 -0.34 -0.81", "Sn 0.11 -3.72 -0.43", "Sn 0.29 3.01 -0.55", "S -1.63 -2.25 -1.28", "S 1.83 -4.38 1.25", "S -3.53 0.62 -1.28", "S 0.14 4.87 1.23", "S -1.59 -4.55 1.34", "S -1.74 3.96 -1.58", "S -3.49 5.08 1.49", "S -5.44 1.77 1.61", "S -3.64 -1.48 1.64", "S 0.05 0.99 -1.95", "S 1.99 -2.60 -1.82"], "next_states_found": [{"higher_by_eV": {"HSE06": 0.31}, "net_spin_μB": 1, "structure": "One Sn lies 0.80 Å outwards and 1.29 Å sideways from a site of S, with 1 S at 2.60 Å and 2 Sn at 2.89 and 3.15 Å. From it, that site's other neighbours are 1 Sn at 4.36 Å. A site of S is empty, and around it Sn–Sn is 3.82, 3.84 and 3.96 Å, against 3.66 Å in the perfect sheet. The two sites are 3.66 Å apart, in one plane of atoms. Of the host's atoms, these have drawn apart: S–Sn from 2.56 to 3.29 Å. The sheet bends by 0.5 Å across the cell."}]}, {"charge": 0, "method": "HSE06", "net_spin_μB": 0, "structure": "One Sn lies 0.72 Å beyond the sheet's outer plane of atoms, with 2 S at 2.60 and 2.65 Å and 1 Sn at 2.84 Å. A site of S is empty, and around it Sn–Sn is 3.68, 3.78 and 4.07 Å, against 3.66 Å in the perfect sheet. A site of S is empty, and around it Sn–Sn is 3.40, 3.85 and 3.92 Å, against 3.66 Å in the perfect sheet. The two sites are 3.66 Å apart, in one plane of atoms. Of the host's atoms, these have drawn apart: S–Sn from 2.56 to 3.18 Å, S–Sn from 2.56 to 3.25 Å and S–Sn from 2.56 to 3.42 Å. The sheet bends by 0.4 Å across the cell.", "Bader_charges_e": ["Sn +0.80"], "one_electron_levels_in_the_gap_eV": {"HSE06": ["0.38: filled, 56% on S, 44% on Sn", "0.50: filled, 65% on S, 35% on Sn", "1.18: filled, 65% on S, 35% on Sn"], "r²SCAN+rVV10 with spin–orbit coupling": ["0.17 (×2): filled", "0.29 (×2): filled", "0.43 (×2): filled", "1.13 (×2): filled"]}, "nearest_atoms": ["Sn 1.53 -0.43 1.93", "Sn -3.39 2.78 0.53", "Sn -1.76 -0.19 0.27", "S 1.80 2.08 1.28", "S 3.93 -1.45 1.44", "Sn 1.72 -0.32 -0.91", "Sn 0.12 -3.73 -0.50", "Sn 0.27 3.05 -0.61", "S -1.63 -2.29 -1.36", "S 1.84 -4.37 1.18", "S -3.56 0.56 -1.30", "S 0.19 4.89 1.24", "S -1.57 -4.55 1.30", "S -3.59 -1.50 1.63", "S -1.72 4.04 -1.58", "S -5.53 1.66 1.76", "S -3.44 5.26 1.65"], "next_states_found": [{"higher_by_eV": {"HSE06": 0.08}, "net_spin_μB": 0, "structure": "One Sn lies 0.71 Å outwards and 1.29 Å sideways from a site of S, with 1 S at 2.60 Å and 2 Sn at 2.87 and 3.13 Å. From it, that site's other neighbours are 1 Sn at 4.24 Å. A site of S is empty, and around it Sn–Sn is 3.48, 3.70 and 4.10 Å, against 3.66 Å in the perfect sheet. The two sites are 3.66 Å apart, in one plane of atoms. Of the host's atoms, these have drawn apart: S–Sn from 2.56 to 3.04 Å and S–Sn from 2.56 to 3.40 Å. The sheet bends by 0.3 Å across the cell."}]}, {"charge": -1, "method": "HSE06", "net_spin_μB": 1, "structure": "One Sn lies 0.58 Å beyond the sheet's outer plane of atoms, with 2 S at 2.63 and 2.66 Å and 1 Sn at 2.83 Å. A site of S is empty, and around it Sn–Sn is 3.67, 3.72 and 3.79 Å, against 3.66 Å in the perfect sheet. A site of S is empty, and around it Sn–Sn is 3.43, 3.86 and 3.92 Å, against 3.66 Å in the perfect sheet. The two sites are 3.66 Å apart, in one plane of atoms. Of the host's atoms, these have drawn apart: S–Sn from 2.56 to 3.21 Å, S–Sn from 2.56 to 3.31 Å and S–Sn from 2.56 to 3.44 Å. The sheet bends by 0.4 Å across the cell.", "largest_moments_μB": ["Sn 0.28", "S 0.19", "S 0.16", "S 0.09", "S 0.07"], "Bader_charges_e": ["Sn +0.75"], "one_electron_levels_in_the_gap_eV": {"HSE06": ["0.45: up, filled, 52% on S, 48% on Sn", "0.60: up, filled, 63% on S, 37% on Sn", "1.15: up, filled, 64% on S, 36% on Sn", "1.44: up, filled, 64% on S, 36% on Sn", "0.50: down, filled, 52% on S, 48% on Sn", "0.63: down, filled, 63% on S, 37% on Sn", "1.21: down, filled, 64% on S, 36% on Sn", "2.35: down, empty, 62% on S, 38% on Sn"], "r²SCAN+rVV10 with spin–orbit coupling": ["0.17 (×2): filled", "0.37: filled", "0.42: filled", "0.53 (×2): filled", "1.07: filled", "1.15: filled", "1.32: filled", "1.80: empty"]}, "charge_correction_eV": 0.53, "nearest_atoms": ["Sn 1.47 -0.48 1.75", "Sn -3.36 2.76 0.44", "Sn -1.75 -0.23 0.04", "S 1.79 2.08 1.21", "S 3.93 -1.43 1.42", "Sn 0.16 -3.50 -0.18", "Sn 1.80 -0.34 -1.06", "Sn 0.32 3.02 -0.69", "S 0.21 4.90 1.19", "S -1.74 -2.35 -1.47", "S -3.61 0.65 -1.39", "S -1.65 -4.53 1.44", "S 2.08 -4.51 1.34", "S -3.56 -1.43 1.57", "S -1.67 4.03 -1.64", "S -3.40 5.26 1.61", "S -5.50 1.68 1.72"], "next_states_found": [{"higher_by_eV": {"HSE06": 0.14}, "net_spin_μB": 1, "structure": "One Sn lies 0.65 Å outwards and 1.30 Å sideways from a site of S, with 1 S at 2.59 Å and 2 Sn at 2.86 and 3.13 Å. From it, that site's other neighbours are 1 Sn at 4.18 Å. A site of S is empty, and around it Sn–Sn is 3.39, 3.54 and 3.94 Å, against 3.66 Å in the perfect sheet. The two sites are 3.66 Å apart, in one plane of atoms. Of the host's atoms, these have drawn apart: S–Sn from 2.56 to 3.07 Å and S–Sn from 2.56 to 3.42 Å. The sheet bends by 0.4 Å across the cell."}, {"higher_by_eV": {"HSE06": 0.24}, "net_spin_μB": 1, "structure": "One Sn lies 0.69 Å beyond the sheet's outer plane of atoms, with 2 S at 2.60 and 2.62 Å and 1 Sn at 2.85 Å. A site of S is empty, and around it Sn–Sn is 3.65, 3.75 and 4.05 Å, against 3.66 Å in the perfect sheet. A site of S is empty, and around it Sn–Sn is 3.38, 3.84 and 3.90 Å, against 3.66 Å in the perfect sheet. The two sites are 3.66 Å apart, in one plane of atoms. Of the host's atoms, these have drawn apart: S–Sn from 2.56 to 3.19 Å, S–Sn from 2.56 to 3.27 Å and S–Sn from 2.56 to 3.47 Å. The sheet bends by 0.4 Å across the cell."}]}, {"charge": -2, "method": "HSE06", "net_spin_μB": 0, "structure": "One Sn lies 0.48 Å beyond the sheet's outer plane of atoms, with 2 S at 2.68 and 2.70 Å and 1 Sn at 2.82 Å. A site of S is empty, and around it Sn–Sn is 3.60, 3.65 and 3.74 Å, against 3.66 Å in the perfect sheet. A site of S is empty, and around it Sn–Sn is 3.46, 3.90 and 3.96 Å, against 3.66 Å in the perfect sheet. The two sites are 3.66 Å apart, in one plane of atoms. Of the host's atoms, these have drawn apart: S–Sn from 2.56 to 3.04 Å, S–Sn from 2.56 to 3.28 Å, S–Sn from 2.56 to 3.36 Å and S–Sn from 2.56 to 3.46 Å. The sheet bends by 0.4 Å across the cell.", "Bader_charges_e": ["Sn +0.72"], "one_electron_levels_in_the_gap_eV": {"HSE06": ["0.19: filled, 91% on S, 9% on Sn", "0.57: filled, 51% on S, 49% on Sn", "0.72: filled, 62% on S, 38% on Sn", "1.10: filled, 64% on S, 36% on Sn", "1.34: filled, 65% on S, 35% on Sn"], "r²SCAN+rVV10 with spin–orbit coupling": ["0.21 (×2): filled", "0.50 (×2): filled", "0.65 (×2): filled", "1.06 (×2): filled", "1.31 (×2): filled"]}, "charge_correction_eV": 2.28, "nearest_atoms": ["Sn 1.42 -0.50 1.62", "Sn -3.33 2.74 0.39", "Sn 0.17 -3.33 0.12", "Sn -1.74 -0.28 -0.14", "S 3.92 -1.42 1.40", "S 1.79 2.13 1.11", "Sn 1.86 -0.36 -1.16", "Sn 0.37 3.00 -0.81", "S 0.24 4.93 1.13", "S -3.51 -1.37 1.51", "S -3.64 0.69 -1.47", "S -1.79 -2.43 -1.52", "S -1.74 -4.54 1.55", "S -1.64 4.02 -1.68", "S -3.36 5.26 1.57", "S 2.27 -4.59 1.47", "S -5.48 1.69 1.68"], "next_states_found": [{"higher_by_eV": {"HSE06": 0.23}, "net_spin_μB": 0, "structure": "One Sn lies 0.46 Å outwards and 0.52 Å sideways from a site of S, with 3 Sn at 2.87, 2.94 and 2.97 Å. A site of S is empty, and around it Sn–Sn is 3.65, 3.83 and 3.89 Å, against 3.66 Å in the perfect sheet. The two sites are 3.66 Å apart, in one plane of atoms. Of the host's atoms, these have drawn apart: S–Sn from 2.56 to 3.12 Å. The sheet bends by 0.3 Å across the cell."}]}], "lowest_neutral_shapes_of_the_search": [{"method": "r²SCAN+rVV10, roughly, in the small cell", "above_the_lowest_eV": 0.0, "net_spin_μB": 0, "structure": "One Sn lies 0.73 Å beyond the sheet's outer plane of atoms, with 2 S at 2.61 and 2.65 Å and 1 Sn at 2.85 Å. A site of S is empty, and around it Sn–Sn is 3.64, 3.69 and 4.04 Å, against 3.66 Å in the perfect sheet. A site of S is empty, and around it Sn–Sn is 3.34, 3.77 and 3.83 Å, against 3.66 Å in the perfect sheet. The two sites are 3.66 Å apart, in one plane of atoms. Of the host's atoms, these have drawn apart: S–Sn from 2.57 to 3.10 Å, S–Sn from 2.57 to 3.26 Å and S–Sn from 2.57 to 3.42 Å. The sheet bends by 0.2 Å across the cell."}, {"method": "r²SCAN+rVV10, roughly, in the small cell", "above_the_lowest_eV": 0.11, "net_spin_μB": 0, "structure": "One Sn lies 0.69 Å outwards and 1.26 Å sideways from a site of S, with 1 S at 2.62 Å and 2 Sn at 2.85 and 3.16 Å. From it, that site's other neighbours are 1 Sn at 4.15 Å. A site of S is empty, and around it Sn–Sn is 3.47, 3.65 and 3.99 Å, against 3.66 Å in the perfect sheet. The two sites are 3.65 Å apart, in one plane of atoms. Of the host's atoms, these have drawn apart: S–Sn from 2.57 to 3.39 Å. The sheet bends by 0.2 Å across the cell."}, {"method": "r²SCAN+rVV10, roughly, in the small cell", "above_the_lowest_eV": 0.3, "net_spin_μB": 0, "structure": "One Sn lies 0.65 Å outwards and 0.24 Å sideways from a site of S, with 3 Sn at 2.89, 2.92 and 2.96 Å. A site of S is empty, and around it Sn–Sn is 3.88, 3.95 and 4.07 Å, against 3.66 Å in the perfect sheet. The two sites are 3.65 Å apart, in one plane of atoms."}], "run_times": ["r²SCAN+rVV10 single point in our DFT code (36 atoms): 12 s on 4 vCPUs (AMD EPYC).", "r²SCAN+rVV10 rough relaxations of the search, up to eight in turn, in our DFT code, 15 runs (35 atoms): 41 to 903 s each on 4 vCPUs (AMD EPYC 9755).", "relaxations with a learned potential, and not DFT (35 atoms): 3 s on one shared H100.", "r²SCAN+rVV10 single point in our DFT code, 7 runs (107 to 108 atoms): 27 to 146 s each on 16 vCPUs (AMD EPYC, AMD EPYC 9755).", "r²SCAN+rVV10 relaxation in our DFT code, 14 runs (107 atoms): 109 to 315 s each on 16 vCPUs (AMD EPYC 9755).", "HSE06 single point in our DFT code (108 atoms): 14 s on one H100.", "HSE06 relaxation in our DFT code, 19 runs (107 atoms): 12 to 24 s each on one H100.", "HSE06 search for a lower electronic state in our DFT code, 6 runs (107 atoms): 25 to 31 s each on one H100.", "r²SCAN+rVV10 search for a lower electronic state in our DFT code, 7 runs (107 atoms): 165 to 277 s each on 16 vCPUs (AMD EPYC 9755, Intel Xeon 6975P-C).", "screened hybrid single point in our DFT code (108 atoms): 26 s on one H200.", "screened hybrid single point with a search for a lower electronic state in our DFT code, 5 runs (107 atoms): 33 to 70 s each on one H100.", "rev-vdW-DF2 single point in our DFT code (108 atoms): 23 s on 16 vCPUs (AMD EPYC).", "rev-vdW-DF2 relaxation with a search for a lower electronic state in our DFT code, 5 runs (107 atoms): 110 to 346 s each on 16 vCPUs (AMD EPYC 9755, Intel Xeon 6975P-C).", "r²SCAN+rVV10 spin–orbit single point in our DFT code (108 atoms): 13 s on one H200.", "r²SCAN+rVV10 spin–orbit single point with a search for a lower electronic state in our DFT code, 5 runs (107 atoms): 11 to 25 s each on one H100."]}